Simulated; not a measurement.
{"formula": "Sr4PbO5", "space_group": "I4", "property": "lattice thermal conductivity", "of": {"temperature_K": 600}, "method": {"name": "the phonons' Boltzmann equation with three-phonon, four-phonon and isotope scattering, and wave-like tunnelling between branches, on forces from r²SCAN", "program": "The DFT code, phono3py 4.13 and FourPhonon 1.3, with our own scripts for the force constants", "known_error": "In our tests near 300 K, some in PBEsol, crystals that were too anharmonic for this method or had imaginary modes came out at 0.3 to 4 times the measured value."}, "notes": ["The crystal is taken as perfectly ordered, and any mixing of its elements on one kind of site, as in a solid solution, would usually lower the conductivity, and greatly if their masses differ widely.", "An element's sites are numbered in the order in which the structure lists them.", "Wavevectors q are in the reciprocal axes of the conventional cell.", "The vibrations are calculated without spin–orbit coupling, which can shift them with such heavy atoms.", "The remaining notes are on the crystal's structure and ground state.", "The gap in r²SCAN is typically 20 to 30% too narrow, by our tests.", "With spin–orbit coupling a gap in r²SCAN is usually too narrow, so it needn't be nearer the real one than the gap without."], "caution": "Some of these results are doubtful; see the notes after them.", "structure": {"cell": {"a": 8.149, "c": 5.219}, "sites": [["Sr", "8c", 0.1027, 0.3001, 0], ["Pb", "2a", 0, 0, 0.4961], ["O", "2a", 0, 0, 0.0732], ["O", "8c", 0.1037, 0.3085, 0.495]], "relaxed_in": "r²SCAN", "starting_structure": "a calculated one from the Alexandria database"}, "values": {"conductivity_W_per_m_K": null}, "ground_state": {"method": "r²SCAN", "program": "dft", "energy_above_hull_meV_per_atom": 13, "magnetic_order": "none"}, "notes_on_the_results": {"notes": ["The conductivity isn't settled, since at 600 K the calculated widths of its phonons are on average 18.9% of their frequencies, counting none as over 100%, and we trust this perturbation theory only up to 8%. Without four-phonon scattering, whose calculated rates are unsure once they are so high, the mean width would be 8.5%. The fitted force constants give no imaginary phonon.", "The solution itself came to 1.07 W/(m K), as a mean over directions. That and the figures below may be far off, and count as no values. In our tests, crystals that were too anharmonic mostly came out at 0.4 to 0.9 times their measured conductivities, but CuI at 4 times. The force constants were fitted to the forces in 142 randomly displaced supercells, with Born charges found by perturbation theory with r²SCAN.", "By direction, the solution came to 1.09 W/(m K) in the plane of a and b, and 1.04 along c.", "The heat capacity is 2.33 MJ/(m³ K). In displacements as large as classical thermal motion's, the cubic forces are 27% of the harmonic ones. The strongest bonds set that figure, which says little of a loosely held atom. Over all the modes, most of which carry little heat, the phonons' widths are on average 18.9% of their frequencies, and would be 8.5% without four-phonon scattering. Four-phonon collisions make 34% of the scattering of those that carry the heat.", "Half of the heat is carried by phonons below 77 cm⁻¹, and nine tenths below 337, in a spectrum that reaches 486. Half is carried by free paths of over 1.3 nm, in modes that hold 2.6% of the heat capacity. Half is carried by phonons that are faster than 2.2 km/s, and half by those that live longer than 0.85 ps. These medians follow whichever modes still carry the heat, so more scattering can raise them.", "By frequency, in steps of 50 cm⁻¹ from zero, the shares of the heat are 41, 16, 17, 9, 2, 3, 4 and 4%, with 5% above 400. By branch, counted from the lowest at each wavevector, the first 6 carry 21, 9, 19, 4, 3 and 3%, and the other 24 together 41%.", "These are the 8 modes with the largest shares of the heat on this mesh of 882 wavevectors, each with its number of equivalent wavevectors, its frequency, speed and lifetime, and their joint share: branch 1 at q = (1/7, 0, 0), ×4, 16 cm⁻¹, 2.7 km/s, 38 ps, 10.1%; branch 1 at q = (0, 0, 1/9), ×2, 17 cm⁻¹, 2.7 km/s, 48 ps, 8.1%; branch 3 at q = (1/7, 0, 0), ×4, 30 cm⁻¹, 4.8 km/s, 4.8 ps, 4.0%; branch 3 at q = (1/7, 0, 1/9), ×8, 44 cm⁻¹, 4.3 km/s, 2.9 ps, 3.8%; branch 3 at q = (0, 0, 1/9), ×2, 35 cm⁻¹, 4.7 km/s, 4.8 ps, 2.5%; branch 3 at q = (1/7, 1/7, 0), ×4, 41 cm⁻¹, 4.3 km/s, 3.4 ps, 2.0%; branch 1 at q = (1/7, 0, 1/9), ×8, 24 cm⁻¹, 2.5 km/s, 4.0 ps, 1.9%; branch 3 at q = (1/7, 1/7, 1/9), ×8, 50 cm⁻¹, 3.6 km/s, 1.1 ps, 0.9%. The modes nearest Γ also stand for the longer waves that the mesh misses, so their shares, and those of the lowest frequencies, depend on the mesh. The four-phonon rates are sampled at random, so the lifetime and share of a mode that is scattered mostly that way can be far off.", "It would be 46% higher without four-phonon scattering, the same with one isotope of each element, and the same by relaxation times. Tunnelling between modes gives 54% of it, or 0.58 W/(m K), which is left out of the shares of the heat above. Our own correction for the longest sound waves, which phono3py's mesh samples poorly, gives 6% of the conductivity. In grains of 100 nm, whose walls scatter every phonon, it is 1.00 W/(m K), or 93% as much. That includes 0.58 W/(m K) of tunnelling, which was calculated again with the walls' scattering added to the modes' widths. Of the heat in those grains, tunnelling aside, half is carried below 103 cm⁻¹ and nine tenths below 351, and the lowest three branches carry 40%. With tunnelling, the conductivity within such a grain is 1.03 W/(m K) along a, 1.03 along b and 0.94 along c. Tunnelling isn't calculated again for the mean values without four-phonon scattering and with one isotope of each element, but is held at 0.58 W/(m K).", "By the fitted force constants, the lowest optical mode at Γ is 64 cm⁻¹, moving the atoms mostly perpendicular to c, with 59% of its kinetic energy on Pb, 27% on Sr and 14% on O (13% on O2); and the lowest mode of the waves that double the cell, at q = (1/2, 0, 1/2), is 37 cm⁻¹, moving the atoms mostly perpendicular to c, with 81% of its kinetic energy on Pb and 15% on Sr. Under 40 cm⁻¹ the fit can be off by tens of cm⁻¹, and can hide a weak instability. A mode can be low because its atoms are heavy, so these shares needn't show which atom is held most loosely.", "At 600 K its phonons are strongly damped. Heat then also shifts their frequencies, which is left out, and can change the value by a third or more.", "A separate calculation of its harmonic spectrum, by frozen waves, found no imaginary mode at its own wavevectors."]}, "run_times": {"this_property": ["Drawing of randomly displaced supercells: 1 s on 4 vCPUs (AMD EPYC).", "r²SCAN single point, 132 runs: from 10 s (30 atoms, 4 k-points) to 66 s (50 atoms, 6 k-points) on 4 vCPUs (Intel Xeon), summing to 58 min.", "r²SCAN single point, 14 runs (50 atoms): from 9 s (2×2×2 k-mesh) to 26 s (12 k-points) on 16 vCPUs (Intel Xeon), summing to 3.2 min.", "r²SCAN DFPT permittivity and Born charges with their ground state (10 atoms, 48 k-points, 324-point k-mesh for the density and further k-points of its own for the field's response): 2.1 min on 4 vCPUs (Intel Xeon).", "phono3py and FourPhonon, phonon Boltzmann transport with three-phonon scattering and randomly sampled four-phonon processes, after a fit of force constants to given forces (10 atoms, 882 three-phonon q-points): 3.6 min on 16 vCPUs (AMD EPYC).", "Together these used 5.8 vCPU-hours."]}}